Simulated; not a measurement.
{"formula": "RbInGeTe3", "space_group": "Cmcm", "property": "orbital make-up of the electronic states", "method": {"name": "r²SCAN+rVV10, with Löwdin's projections of the states", "program": "our DFT code", "known_error": "In our tests on 61 crystals, our DFT code and VASP agreed within 0.05 eV on a centre and 1 point on a share nine times in ten, but another choice of orbitals often changes a share by 10 to 60% of itself, and typically moves a centre by 0.1 eV, or by 0.3 for an early metal's d and 0.7 for a metal's p."}, "notes": ["Our DFT code projects the states on free atoms' orbitals, made orthogonal by Löwdin's method, and our own script averages over energy, so counts and shares are approximate.", "A shell's centre is the mean energy of the middle 80% of its filled states, over all its element's atoms, and its marks are the means around their 10% and 90% points. Its count includes its share of the bonds, so a formally empty shell has one too.", "Energies are from the valence-band top, and states are counted down to −17 eV. A shell may have gaps between its marks, so its centre is a mean and needn't be a level. Weight in a distant band can pull a mark far out, and the centre too.", "The shares of the highest filled and the lowest empty state are means over any states that are degenerate with them. Those within 0.3 eV can differ, since a flatter band nearby can outweigh that state.", "The rest of the states lies in shells that aren't named, such as most elements' outer s, or in no orbital, as between the atoms. Most metals' empty p shells aren't projected on, so their neighbours' counts and shares take in part of that weight.", "These states are calculated without spin–orbit coupling, which would split In 5p, Rb 4p and Te 5p.", "The remaining notes are on the crystal's structure and ground state.", "Without spin–orbit coupling, a narrow gap in r²SCAN+rVV10 of a compound of Sb, Te, Hg or Tl can be too wide as well as too narrow."], "structure": {"cell": {"a": 4.467, "b": 16.128, "c": 11.415}, "sites": [["Rb", "4c", 0, 0.2501, 0.25], ["In", "4c", 0, 0.5425, 0.25], ["Ge", "4a", 0, 0, 0], ["Te", "4c", 0, 0.9339, 0.25], ["Te", "8f", 0, 0.3725, 0.542]], "relaxed_in": "r²SCAN+rVV10", "starting_structure": "a calculated one from the Open Quantum Materials Database"}, "values": {"filled_shells": {"Rb 4p": {"electrons_per_atom": 6.0, "centre_eV": -11.63, "lower_mark_eV": -11.9, "upper_mark_eV": -11.3}, "In 5s": {"electrons_per_atom": 1.1, "centre_eV": -6.29, "lower_mark_eV": -11.6, "upper_mark_eV": -3.6}, "In 5p": {"electrons_per_atom": 1.8, "centre_eV": null, "lower_mark_eV": null, "upper_mark_eV": -1.5}, "Ge 4s": {"electrons_per_atom": 1.9, "centre_eV": -6.76, "lower_mark_eV": -10.0, "upper_mark_eV": -0.8}, "Ge 4p": {"electrons_per_atom": 2.0, "centre_eV": null, "lower_mark_eV": null, "upper_mark_eV": -1.5}, "Te 5s": {"electrons_per_atom": 1.8, "centre_eV": -10.76, "lower_mark_eV": -12.1, "upper_mark_eV": -7.0}, "Te 5p": {"electrons_per_atom": 4.5, "centre_eV": -2.18, "lower_mark_eV": -5.0, "upper_mark_eV": -0.8}}, "shares_within_0.3_eV_of_the_valence_band_top_percent": {"Te 5p": 75, "Ge 4s": 18, "In 5p": 2, "Ge 4p": 2, "In 5s": 1, "the rest": 2}, "shares_within_0.3_eV_of_the_conduction_band_bottom_percent": {"Ge 4p": 49, "In 5s": 29, "Te 5p": 12, "In 5p": 5, "Te 5s": 1, "Ge 4s": 1, "the rest": 4}, "shares_of_the_highest_filled_state_percent": {"Te 5p": 75, "Ge 4s": 21, "In 5p": 2, "the rest": 1}, "shares_of_the_lowest_empty_state_percent": {"Ge 4p": 49, "In 5s": 32, "Te 5p": 8, "In 5p": 7, "the rest": 4}}, "ground_state": {"method": "r²SCAN+rVV10", "program": "our DFT code", "energy_above_hull_meV_per_atom": 67, "magnetic_order": "none"}, "notes_on_the_results": {"notes": ["Part of In 5p lies far down, among the s bands, which pull its lower mark down to −11.5 eV, and can pull its centre too, which comes out at −5.20 eV, so neither is given as a value.", "Part of Ge 4p lies far down, among the s bands, which pull its lower mark down to −9.6 eV, and can pull its centre too, which comes out at −3.41 eV, so neither is given as a value.", "The highest energy at which Rb 4p holds most of the states is −11.44 eV, with no empty range between that and the next filled states."]}, "run_times": {"this_property": ["Our DFT code, r²SCAN+rVV10 single point with density of states (12 atoms, 147 k-points, 845-point k-mesh for the density of states): 60 s on 16 vCPUs (Intel Xeon)."]}}